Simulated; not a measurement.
{"formula": "Li4TaNb3O12", "space_group": "R3", "property": "Pockels effect", "method": {"name": "r²SCAN perturbation theory for χ⁽²⁾, the Raman tensors, the Born charges and the vibrations at Γ, in a clamped cell at 0 K and at low optical frequency", "program": "The DFT code, with our own scripts for combining those by Veithen, Gonze and Ghosez's formula", "known_error": "In our tests on ten bulk crystals with gaps over 1.5 eV in r²SCAN, a main entry was typically 16% from the measured one and 0.6 to 1.3 times it, but three or four times off against films of AlN and GaN, and other entries were rougher."}, "notes": ["r is in Voigt's notation, with x along a and z along c. Symmetry gives the entries that aren't listed, and all change sign in the inverted crystal.", "Each largest value is over all polarisations of the light and directions of the field. The field's sense, which isn't given, is the one that makes r positive, and its parts' signs follow that.", "A field E changes the refractive index n by −n³rE/2.", "The values leave out spin–orbit coupling.", "The remaining notes are on the crystal's structure and ground state.", "In a wide-gap oxide of Ti, V, Nb, Ta, Mo or W, the gap in r²SCAN is typically 0 to 15% below the measured edge of absorption, by our tests."], "values": {"largest_r_pm_per_V": 27.0, "largest_n3r_pm_per_V": 282, "largest_n3r_over_the_permittivity_along_the_field_pm_per_V": 10.4, "of_the_largest_r": {"light_polarised": "at θ = 26° from z and φ = 29° from x", "field": "at θ = 30° from z and φ = 29° from x", "electrons_part_pm_per_V": 3.18, "ions_part_pm_per_V": 23.8, "clamped_permittivity_along_the_field": 30.1, "vibrations_that_give_most": [{"frequency_cm-1": 243, "part_pm_per_V": 13.5, "kinetic_energy": "69% on O and 19% on Nb"}, {"frequency_cm-1": 154, "part_pm_per_V": 3.63, "kinetic_energy": "65% on O and 28% on Nb"}, {"frequency_cm-1": 619, "part_pm_per_V": 3.62, "kinetic_energy": "97% on O"}]}, "of_the_largest_n3r_over_the_permittivity": {"light_polarised": "along c", "field": "along c", "refractive_index": 2.179, "r_pm_per_V": 26.6, "electrons_part_pm_per_V": 3.77, "ions_part_pm_per_V": 22.9, "clamped_permittivity_along_the_field": 26.5, "vibrations_that_give_most": [{"frequency_cm-1": 243, "part_pm_per_V": 18.0, "kinetic_energy": "69% on O and 19% on Nb"}, {"frequency_cm-1": 619, "part_pm_per_V": 4.54, "kinetic_energy": "97% on O"}]}, "r_pm_per_V": {"r33": 26.6, "r51": 16.1, "r13": 9.06, "r22": -4.78, "r11": 0.25, "r41": 0.0}, "electrons_parts_pm_per_V": {"r33": 3.77, "r51": 0.96, "r13": 0.93, "r22": -0.07, "r11": 0.04, "r41": 0.0}, "ions_parts_pm_per_V": {"r33": 22.9, "r51": 15.1, "r13": 8.13, "r22": -4.71, "r11": 0.21, "r41": 0.0}, "refractive_indices_for_light_polarised": {"across c": 2.217, "along c": 2.179}}, "structure": {"cell": {"a": 5.137, "c": 27.725}, "sites": [["Li", "3a", 0, 0, 0], ["Li", "3a", 0, 0, 0.248], ["Li", "3a", 0, 0, 0.4984], ["Li", "3a", 0, 0, 0.7486], ["Ta", "3a", 0, 0, 0.3573], ["Nb", "3a", 0, 0, 0.1076], ["Nb", "3a", 0, 0, 0.6077], ["Nb", "3a", 0, 0, 0.8577], ["O", "9b", 0.0099, 0.3783, 0.4732], ["O", "9b", 0.0105, 0.6318, 0.723], ["O", "9b", 0.0101, 0.6316, 0.2232], ["O", "9b", 0.0108, 0.3799, 0.9732]], "relaxed_in": "r²SCAN", "starting_structure": "an ordered model of a disordered alloy, made by putting other elements into a structure from the Materials Project or the Crystallography Open Database and relaxing it with the learned potential PET-OMat"}, "ground_state": {"method": "r²SCAN", "program": "dft", "energy_above_hull_meV_per_atom": 1, "magnetic_order": "none"}, "notes_on_the_results": {"notes": ["The electrons' response keeps r²SCAN's own gap, which is about 4.0 eV on its k-mesh, though a mesh can miss the band edges. The cell is clamped, as above its acoustic resonances, so the part that a piezoelectric strain adds is left out.", "The product n³r is largest for about the same light and field as r."]}, "run_times": {"this_property": ["r²SCAN DFPT Raman tensors and χ⁽²⁾ with their ground state (20 atoms, 3×3×3 k-mesh, 6×6×6 k-mesh for the density and further k-points of its own for the field's response): 68 s on 16 vCPUs (AMD EPYC).", "r²SCAN DFPT Γ-point phonons, permittivity and Born charges with their ground state (20 atoms, 49 k-points, 49-point k-mesh for the density and further k-points of its own for the field's response): 37 s on 16 vCPUs (AMD EPYC).", "Together these used 28 vCPU-minutes."]}}